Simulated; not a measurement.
{"formula": "Cs3La(AsO4)2", "space_group": "P-3m1", "property": "orbital make-up of the electronic states", "method": {"name": "r²SCAN, with Löwdin's projections of the states", "program": "our DFT code", "known_error": "In our tests on 61 crystals, our DFT code and VASP agreed within 0.05 eV on a centre and 1 point on a share nine times in ten, but another choice of orbitals often changes a share by 10 to 60% of itself, and typically moves a centre by 0.1 eV, or by 0.3 for an early metal's d and 0.7 for a metal's p."}, "notes": ["Our DFT code projects the states on free atoms' orbitals, made orthogonal by Löwdin's method, and our own script averages over energy, so counts and shares are approximate.", "A shell's centre is the mean energy of the middle 80% of its filled states, over all its element's atoms, and its marks are the means around their 10% and 90% points. Its count includes its share of the bonds, so a formally empty shell has one too.", "What a shell has below the lowest energy that is counted, as in the 2s bands of N, O and F, is left out, so its count can be short.", "Energies are from the valence-band top, and states are counted down to −12 eV, or −17 for Cs 5p and As 4s. A shell may have gaps between its marks, so its centre is a mean and needn't be a level. Weight in a distant band can pull a mark far out, and the centre too.", "The shares of the highest filled and the lowest empty state are means over any states that are degenerate with them. Those within 0.3 eV can differ, since a flatter band nearby can outweigh that state.", "The empty d shell of Cs isn't projected on, so the other atoms' shares take in part of that weight.", "The d shell of La is wide enough to take in part of the neighbours' states, so its weight in the filled states can be too high.", "The f shell of La is empty in the free atom, so its count is mixed in from other states, and its weight in the filled states depends much on the projection.", "r²SCAN puts the empty f levels of La too low, so their share of the lowest empty states can be too high.", "These states are calculated without spin–orbit coupling, which would split Cs 5p.", "The remaining notes are on the crystal's structure and ground state.", "The gap in r²SCAN is typically 20 to 30% too narrow, by our tests."], "caution": "Some of these results are doubtful; see the notes after them.", "structure": {"cell": {"a": 6.167, "c": 8.587}, "sites": [["Cs", "1a", 0, 0, 0], ["Cs", "2d", "1/3", "2/3", 0.2559], ["La", "1b", 0, 0, 0.5], ["As", "2d", "1/3", "2/3", 0.7298], ["O", "2d", "1/3", "2/3", 0.9233], ["O", "6i", 0.1837, 0.8163, 0.6604]], "relaxed_in": "r²SCAN", "starting_structure": "a calculated one from the Alexandria database"}, "values": {"filled_shells": {"Cs 5p": {"electrons_per_atom": 5.9, "centre_eV": -6.44, "lower_mark_eV": -6.9, "upper_mark_eV": -5.5}, "La 5d": {"electrons_per_atom": 1.2, "centre_eV": -2.88, "lower_mark_eV": -6.9, "upper_mark_eV": -0.9}, "La 4f": {"electrons_per_atom": 0.2, "centre_eV": -1.77, "lower_mark_eV": -4.7, "upper_mark_eV": -0.3}, "As 4s": {"electrons_per_atom": 0.5, "centre_eV": -7.56, "lower_mark_eV": -8.7, "upper_mark_eV": -6.8}, "As 4p": {"electrons_per_atom": 1.2, "centre_eV": -3.9, "lower_mark_eV": -5.3, "upper_mark_eV": -2.7}, "O 2p": {"electrons_per_atom": 5.0, "centre_eV": -1.64, "lower_mark_eV": -4.8, "upper_mark_eV": -0.2}}, "shares_within_0.3_eV_of_the_valence_band_top_percent": {"O 2p": 97, "the rest": 2}, "shares_within_0.3_eV_of_the_conduction_band_bottom_percent": {"O 2p": 11, "As 4s": 8, "La 5d": 6, "La 4f": 3, "As 4p": 1, "the rest": 70}, "shares_of_the_highest_filled_state_percent": {"O 2p": 98, "the rest": 2}, "shares_of_the_lowest_empty_state_percent": {"O 2p": 10, "As 4s": 7, "La 5d": 5, "As 4p": 1, "the rest": 77}}, "ground_state": {"method": "r²SCAN", "program": "our DFT code", "energy_above_hull_meV_per_atom": 0, "magnetic_order": "none"}, "notes_on_the_results": {"notes": ["The highest energy at which Cs 5p holds most of the states is −5.94 eV, and the next band begins 1.35 eV above that.", "The rest of the states lies in shells that aren't named, such as most elements' outer s, or in no orbital, as between the atoms. At the conduction-band bottom it is so large that the named shells are a poor description. Most metals' empty p shells aren't projected on, so their neighbours' counts and shares take in part of that weight."]}, "run_times": {"this_property": ["Our DFT code, r²SCAN single point with density of states (14 atoms, 75 k-points, 847-point k-mesh for the density of states): 22 s on 16 vCPUs (Intel Xeon)."]}}